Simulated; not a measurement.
{"material": "amorphous SiO₂/largely crystalline HfO₂ with an oxide layer of 75% La and 25% B", "family": "dipole layers between amorphous silica and largely crystalline hafnia", "design": {"dopant": "B", "codopant": "La", "share": 75}, "added_cations_1e14_per_cm2": {"B": 1.81, "La": 5.44}, "method": "Learned potentials made this structure. NEP89 quenched the two films, and PET-MAD relaxed them, and then, with every mass set to 25 u, melted the middle of the stack at 5000 K, held it at 3200 K for 4.5 ps, cooled it to 1400 K in 9 ps and then to 100 K, and relaxed it. r²SCAN at 500 eV (PAW, Γ point, dipole correction) then relaxed it for up to 12 steps, towards 0.12 eV/Å. Atoms tagged 0 stayed where the potentials put them, and those tagged 2 moved as one body. The undoped stacks' and crystalline oxides' values were calculated beforehand in the DFT code, with the same PAW files. A threshold shift is the vacuum step of a blank, which is the same stack with a layer of HfO₂, less this stack's.", "check_against_measurements": "This method missed its check: for six elements, differences between mean shifts were 0.32 V off, where 0.25 was allowed and predicting no change gives 0.44. That supports a large change's direction, and not its size. The other quantities are unchecked.", "limits": "There is no silicon channel, gate metal or fixed charge, and the layer was put at the interface by hand. The potentials have no explicit long-range electrostatics. PET-MAD's energies favour large dipoles more than r²SCAN's do, so it probably exaggerates differences between layers. The slab's free faces can set its gap. The melt's height is fixed by an assumed volume for each oxide, which the added thickness mostly repeats.", "note": "This is one small glass. Its step scatters from glass to glass by 0.6 to 1.2 V, depending on the layer, so only the mean of many is a prediction. A state's shares are as the DFT code divides it among the atoms, and another division would give other shares.", "zero_of_the_shifts": "The blank only adds HfO₂ to HfO₂, which should shift nothing, yet its vacuum step lies 0.26 ± 0.05 V from that of the stack with no layer, for an unknown cause. So the zero of these shifts is unsure by about that much, and those from the blank were mostly more negative than the measured ones.", "threshold_shift_of_all_cells_V": {"mean": -0.609, "standard_error": 0.068, "cells": 127, "mean_from_the_stack_with_no_layer": -0.345}, "r2SCAN": {"vacuum_step_hafnia_less_silica_eV": -1.0, "slab_gap_eV": 4.155, "highest_filled_state_shares": {"Si": 0.03, "O": 0.92, "Hf": 0.0, "La": 0.05, "B": 0.0}, "lowest_empty_state_shares": {"Si": 0.0, "O": 0.4, "Hf": 0.59, "La": 0.01, "B": 0.0}, "threshold_shift_V": -0.784, "largest_force_left_eV_per_angstrom": 0.037, "dopants": {"B": {"effective_coordination_number": 2.94, "oxygen_bond_angstrom": 1.37, "share_of_its_oxygens_on_Si": 0.5, "share_of_its_oxygens_on_Hf": 0.33}, "La": {"effective_coordination_number": 5.54, "oxygen_bond_angstrom": 2.45, "share_of_its_oxygens_on_Si": 0.62, "share_of_its_oxygens_on_Hf": 0.48}}, "Si_O_Si_bridges": 37, "oxygens_on_one_Si": 21, "O_O_bonds": 0}, "structure_from_the_learned_potentials": {"cell_angstrom": [10.5, 10.5, 29.0], "elements": "Si Si Si O O Si O Si O O O O O Si O Si O Si O O O Si O O Si O O O O O Si Si Si O Si Si O Si O O O O Si O Si O O O O O Si Si O O O Si Si O O O Si O O Si O O O O O O O O O O Hf O Hf Hf Hf O O Hf O O O O O O Hf Hf O Hf Hf O O Hf Hf O O Hf Hf Hf O O O Hf O Hf O Hf Hf O O O O O Hf O O Hf O O O O O O O O O O Hf O O O O O Hf O O Hf O O O Hf O O La O La O O O B O O La La O B La O La O O", "tags": "01111111100001010101110111110010001100111110011111000000000100001001011121112222112112211221212212122121211122121112112211112121121122212122222111111111111111111111", "positions_angstrom": [[6.223, 4.49, 6.379], [7.569, 3.25, 8.868], [9.058, 6.642, 12.677], [2.471, 6.274, 18.159], [7.052, 1.809, 15.736], [1.022, 5.692, 10.864], [0.855, 4.862, 9.439], [9.865, 3.574, 16.462], [0.622, 7.58, 15.904], [4.187, 0.811, 5.729], [7.568, 8.087, 5.83], [6.368, 3.982, 7.907], [7.666, 4.291, 5.631], [5.586, 4.655, 11.088], [9.73, 7.758, 7.312], [5.241, 8.266, 15.613], [4.166, 2.169, 7.923], [6.139, 1.634, 10.997], [9.373, 4.705, 7.566], [0.943, 0.197, 12.751], [4.89, 8.829, 14.034], [2.296, 0.354, 11.913], [4.89, 8.663, 6.184], [3.606, 10.424, 12.846], [6.037, 2.265, 16.932], [5.447, 5.927, 10.079], [2.826, 3.161, 13.776], [7.336, 0.58, 10.501], [3.679, 10.112, 8.022], [10.27, 10.38, 7.039], [7.59, 0.326, 8.884], [9.988, 9.17, 8.053], [6.169, 7.696, 6.639], [6.127, 0.39, 8.204], [5.305, 7.563, 9.57], [2.827, 3.383, 12.177], [9.416, 6.224, 5.282], [9.2, 7.764, 5.777], [9.03, 3.624, 9.576], [2.442, 1.936, 11.477], [1.014, 3.372, 20.014], [10.153, 6.027, 11.63], [2.207, 8.473, 9.71], [8.571, 9.499, 8.73], [10.389, 3.931, 8.578], [5.693, 8.561, 10.744], [8.071, 1.788, 8.305], [6.498, 3.166, 10.222], [3.684, 7.838, 9.191], [0.741, 4.458, 16.439], [9.216, 4.729, 5.936], [3.746, 9.859, 6.402], [6.428, 7.874, 8.263], [5.076, 3.48, 5.774], [2.205, 9.547, 5.862], [0.645, 10.102, 5.706], [0.906, 2.618, 6.036], [0.977, 9.071, 8.673], [0.717, 1.18, 5.234], [1.854, 4.652, 11.787], [3.995, 2.358, 6.303], [5.842, 6.102, 6.341], [2.51, 2.918, 5.911], [4.596, 0.791, 8.685], [4.771, 1.1, 10.269], [0.59, 2.769, 7.656], [10.373, 3.712, 5.36], [1.647, 7.151, 10.505], [10.183, 8.895, 5.011], [4.225, 3.862, 11.411], [6.287, 1.811, 12.541], [6.511, 4.711, 12.362], [9.802, 4.672, 22.167], [8.129, 8.532, 20.117], [8.075, 4.812, 18.672], [8.185, 0.374, 14.207], [1.054, 0.537, 22.46], [6.302, 8.445, 23.557], [2.798, 3.198, 23.559], [6.302, 9.919, 22.168], [4.591, 3.343, 19.795], [9.819, 2.173, 19.893], [6.302, 1.946, 21.974], [1.08, 0.851, 20.318], [2.848, 0.891, 18.355], [4.55, 1.902, 23.932], [1.052, 1.907, 23.932], [5.971, 1.092, 18.086], [6.239, 2.223, 19.908], [9.802, 3.2, 23.559], [2.804, 9.922, 22.174], [9.844, 7.451, 19.867], [6.299, 3.197, 23.559], [8.489, 4.444, 16.249], [1.052, 7.155, 23.933], [9.805, 8.45, 23.561], [4.529, 9.997, 18.548], [2.802, 1.949, 21.974], [4.632, 0.81, 20.302], [4.552, 0.535, 22.459], [4.55, 5.783, 22.453], [8.191, 9.974, 18.574], [6.305, 7.195, 21.97], [4.527, 6.115, 20.184], [8.048, 1.902, 23.93], [1.033, 10.108, 18.597], [4.178, 7.077, 16.053], [2.828, 2.278, 19.807], [8.053, 7.152, 23.926], [1.051, 5.788, 22.456], [6.316, 7.479, 19.852], [1.048, 4.349, 23.986], [9.741, 3.434, 18.152], [8.038, 3.343, 20.095], [9.862, 0.822, 18.434], [4.551, 4.343, 23.98], [2.382, 8.224, 16.315], [1.042, 6.047, 20.302], [9.808, 1.951, 21.976], [2.803, 8.447, 23.559], [6.775, 7.853, 15.462], [2.588, 3.544, 18.063], [2.767, 8.815, 18.276], [7.956, 0.791, 20.204], [8.05, 4.344, 23.982], [8.07, 6.015, 20.342], [9.804, 9.922, 22.172], [9.73, 6.039, 18.321], [4.691, 2.883, 16.336], [6.301, 4.669, 22.167], [2.791, 7.417, 19.876], [9.82, 8.79, 18.245], [4.554, 7.15, 23.926], [2.801, 7.199, 21.972], [9.813, 7.201, 21.973], [1.379, 10.149, 16.529], [8.051, 5.784, 22.455], [1.054, 8.606, 20.079], [2.799, 4.671, 22.171], [8.052, 0.533, 22.459], [4.554, 9.592, 23.984], [8.051, 9.594, 23.985], [1.054, 9.597, 23.989], [1.044, 4.836, 18.537], [6.372, 9.025, 18.454], [10.151, 2.292, 15.556], [4.514, 5.024, 17.882], [2.554, 8.969, 14.421], [2.308, 2.433, 15.861], [8.164, 10.292, 16.515], [8.787, 5.465, 13.786], [6.604, 6.174, 18.251], [3.642, 9.413, 13.76], [4.514, 8.596, 20.037], [6.617, 3.422, 17.967], [6.921, 9.072, 12.566], [7.668, 3.38, 13.769], [4.614, 9.518, 16.495], [7.815, 0.588, 15.49], [8.935, 6.85, 15.83], [2.406, 9.778, 10.667], [10.477, 9.905, 14.581], [7.798, 7.199, 11.868], [9.455, 7.942, 13.635]]}, "structure_after_r2SCAN": {"cell_angstrom": [10.5, 10.5, 29.0], "elements": "Si Si Si O O Si O Si O O O O O Si O Si O Si O O O Si O O Si O O O O O Si Si Si O Si Si O Si O O O O Si O Si O O O O O Si Si O O O Si Si O O O Si O O Si O O O O O O O O O O Hf O Hf Hf Hf O O Hf O O O O O O Hf Hf O Hf Hf O O Hf Hf O O Hf Hf Hf O O O Hf O Hf O Hf Hf O O O O O Hf O O Hf O O O O O O O O O O Hf O O O O O Hf O O Hf O O O Hf O O La O La O O O B O O La La O B La O La O O", "tags": "01111111100001010101110111110010001100111110011111000000000100001001011121112222112112211221212212122121211122121112112211112121121122212122222111111111111111111111", "positions_angstrom": [[6.223, 4.49, 6.379], [7.589, 3.253, 8.842], [9.014, 6.637, 12.301], [2.507, 6.219, 17.623], [7.131, 1.731, 15.327], [1.075, 5.726, 10.708], [0.935, 4.886, 9.297], [9.927, 3.492, 16.001], [0.608, 7.521, 15.47], [4.187, 0.811, 5.729], [7.568, 8.087, 5.83], [6.368, 3.982, 7.907], [7.666, 4.291, 5.631], [5.557, 4.698, 10.991], [9.73, 7.758, 7.312], [5.237, 8.245, 15.123], [4.166, 2.169, 7.923], [6.126, 1.658, 10.955], [9.373, 4.705, 7.566], [0.832, 0.305, 12.404], [4.829, 8.852, 13.591], [2.247, 0.456, 11.687], [4.89, 8.663, 6.184], [3.481, 10.627, 12.75], [6.092, 2.17, 16.492], [5.424, 5.96, 9.987], [2.878, 3.122, 13.513], [7.348, 0.624, 10.474], [3.679, 10.112, 8.022], [10.27, 10.38, 7.039], [7.597, 0.34, 8.864], [9.988, 9.17, 8.053], [6.169, 7.696, 6.639], [6.127, 0.39, 8.204], [5.28, 7.584, 9.508], [2.819, 3.405, 11.939], [9.416, 6.224, 5.282], [9.2, 7.764, 5.777], [9.056, 3.608, 9.577], [2.374, 2.014, 11.178], [1.063, 3.29, 19.541], [10.13, 6.053, 11.29], [2.255, 8.483, 9.629], [8.571, 9.499, 8.73], [10.389, 3.931, 8.578], [5.58, 8.641, 10.644], [8.079, 1.796, 8.26], [6.534, 3.168, 10.187], [3.676, 7.815, 9.046], [0.809, 4.347, 15.979], [9.216, 4.729, 5.936], [3.746, 9.859, 6.402], [6.428, 7.874, 8.263], [5.076, 3.48, 5.774], [2.205, 9.547, 5.862], [0.645, 10.102, 5.706], [0.906, 2.618, 6.036], [0.977, 9.071, 8.673], [0.717, 1.18, 5.234], [1.842, 4.693, 11.677], [3.995, 2.358, 6.303], [5.842, 6.102, 6.341], [2.51, 2.918, 5.911], [4.596, 0.791, 8.685], [4.763, 1.113, 10.256], [0.59, 2.769, 7.656], [10.373, 3.712, 5.36], [1.732, 7.18, 10.464], [10.183, 8.895, 5.011], [4.197, 3.876, 11.171], [6.211, 1.856, 12.49], [6.427, 4.742, 12.296], [9.855, 4.584, 21.669], [8.175, 8.449, 19.631], [8.128, 4.719, 18.184], [8.237, 0.342, 13.765], [1.106, 0.449, 21.962], [6.355, 8.357, 23.059], [2.851, 3.111, 23.061], [6.355, 9.831, 21.67], [4.66, 3.262, 19.316], [9.876, 2.092, 19.407], [6.354, 1.859, 21.476], [1.141, 0.766, 19.827], [2.903, 0.828, 17.871], [4.603, 1.814, 23.434], [1.105, 1.819, 23.434], [6.05, 0.99, 17.631], [6.302, 2.15, 19.435], [9.855, 3.113, 23.061], [2.856, 9.834, 21.675], [9.89, 7.364, 19.373], [6.352, 3.11, 23.061], [8.55, 4.373, 15.817], [1.105, 7.067, 23.435], [9.858, 8.362, 23.063], [4.574, 9.913, 18.086], [2.855, 1.861, 21.476], [4.681, 0.729, 19.815], [4.604, 0.447, 21.961], [4.602, 5.696, 21.954], [8.23, 9.894, 18.107], [6.358, 7.108, 21.472], [4.574, 6.03, 19.654], [8.101, 1.814, 23.432], [1.079, 10.019, 18.138], [4.232, 7.02, 15.571], [2.894, 2.208, 19.331], [8.106, 7.064, 23.428], [1.104, 5.701, 21.958], [6.368, 7.386, 19.348], [1.101, 4.261, 23.488], [9.802, 3.343, 17.682], [8.097, 3.263, 19.616], [9.911, 0.737, 17.956], [4.603, 4.256, 23.482], [2.391, 8.091, 15.868], [1.111, 5.962, 19.803], [9.861, 1.864, 21.477], [2.856, 8.36, 23.061], [6.778, 7.897, 14.88], [2.662, 3.48, 17.622], [2.816, 8.741, 17.812], [8.008, 0.706, 19.725], [8.103, 4.257, 23.483], [8.113, 5.935, 19.844], [9.857, 9.834, 21.674], [9.784, 5.948, 17.841], [4.73, 2.754, 15.924], [6.354, 4.581, 21.669], [2.846, 7.328, 19.376], [9.859, 8.706, 17.766], [4.606, 7.062, 23.428], [2.854, 7.111, 21.474], [9.865, 7.113, 21.475], [1.45, 10.074, 16.078], [8.104, 5.696, 21.956], [1.1, 8.516, 19.598], [2.852, 4.584, 21.672], [8.104, 0.446, 21.961], [4.607, 9.504, 23.486], [8.103, 9.506, 23.487], [1.107, 9.51, 23.491], [1.108, 4.752, 18.053], [6.416, 8.926, 17.966], [10.13, 2.205, 15.089], [4.571, 4.943, 17.362], [2.5, 8.821, 13.958], [2.386, 2.22, 15.486], [8.228, 10.189, 16.043], [8.831, 5.479, 13.439], [6.677, 6.098, 17.726], [3.575, 9.432, 13.409], [4.564, 8.512, 19.564], [6.666, 3.346, 17.492], [6.998, 9.011, 12.374], [7.816, 3.334, 13.428], [4.64, 9.481, 16.035], [7.873, 0.528, 15.05], [8.929, 6.812, 15.441], [2.498, 9.803, 10.544], [10.478, 9.861, 14.216], [7.755, 7.125, 11.466], [9.358, 7.972, 13.234]]}, "run_times": ["melt and quench of 2 cells with the learned potential PET-MAD, 64 runs (164 atoms): 2,073 to 5,187 s each on 4 vCPUs (AMD EPYC, Intel Xeon).", "r²SCAN relaxation, 127 runs (164 atoms): 141 to 1,256 s each on 16 vCPUs (AMD EPYC, Intel Xeon).", "HSE06 single point, 4 runs (164 atoms): 614 to 1,033 s each on 16 vCPUs (Intel Xeon)."]}